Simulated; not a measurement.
{"formula": "BaZnOTe", "space_group": "P6_3mc", "property": "lattice thermal conductivity", "of": {"temperature_K": 300}, "method": {"name": "the phonons' Boltzmann equation with three-phonon, four-phonon and isotope scattering, and wave-like tunnelling between branches, on forces from r²SCAN+rVV10", "program": "The DFT code, phono3py 4.13 and FourPhonon 1.3, with our own scripts for the force constants", "known_error": "In our test of r²SCAN near 300 K on 44 crystals that are bonded in three dimensions, it lay typically 13% above single crystals' measured values and 50% above polycrystals', and one in ten was off by a factor of 2."}, "notes": ["The crystal is taken as perfectly ordered, and any mixing of its elements on one kind of site, as in a solid solution, would usually lower the conductivity, and greatly if their masses differ widely.", "The conductivity is a mean over directions, for the perfect lattice as it is at 0 K, whether or not that survives to this temperature.", "The force constants were fitted to the forces in 108 randomly displaced supercells, with Born charges found by perturbation theory with r²SCAN.", "The strongest bonds set the cubic forces' share, which says little of a loosely held atom.", "The carriers' medians are weighted by the heat that each mode carries, and that of the free path needn't be the product of the other two. These medians follow whichever modes still carry the heat, so more scattering can raise them.", "Branches are counted from the lowest at each wavevector.", "The phonons' mesh has 1,445 wavevectors, and a listed mode's share of the heat is that of all its equivalent wavevectors together. The modes nearest Γ also stand for the longer waves that the mesh misses, so their shares, and those of the lowest frequencies, depend on the mesh.", "Tunnelling between branches is in the conductivity, and is left out of the shares of the heat and of the medians.", "Wavevectors q are in the reciprocal axes of the conventional cell.", "The values leave out spin–orbit coupling.", "The remaining notes are on the crystal's structure and ground state.", "The gap of an oxide of Zn, Cd, In or tetravalent Sn in r²SCAN+rVV10 is often half the real one.", "With spin–orbit coupling a gap in r²SCAN+rVV10 is usually too narrow, so it needn't be nearer the real one than the gap without."], "caution": "Some of these results are doubtful; see the notes after them.", "values": {"conductivity_W_per_m_K": 3.3, "conductivity_by_axis_W_per_m_K": {"a": 3.9, "b": 3.9, "c": 2.0}, "isotopically_pure_conductivity_W_per_m_K": 3.3, "conductivity_in_100_nm_grains_W_per_m_K": 2.3, "conductivity_by_axis_within_one_100_nm_grain_W_per_m_K": {"a": 2.8, "b": 2.8, "c": 1.4}, "frequency_below_which_heat_is_carried_in_100_nm_grains_cm-1": {"50%": 53, "90%": 117}, "percent_of_heat_by_the_lowest_three_branches_in_100_nm_grains": 44, "lattice_thermal_diffusivity_mm2_per_s": 2.2, "isochoric_heat_capacity_MJ_per_m3_K": 1.51, "heat_carriers": {"median_free_path_nm": 20, "median_speed_km_per_s": 1.7, "median_lifetime_ps": 11, "percent_of_heat_capacity_that_carries_half_the_heat": 3.1}, "frequency_below_which_heat_is_carried_cm-1": {"50%": 44, "90%": 105}, "percent_of_heat_by_frequency_cm-1": {"0 to 20": 17, "20 to 40": 27, "40 to 60": 24, "60 to 80": 12, "80 to 100": 9, "100 to 120": 5, "120 to 140": 2, "over 140": 5}, "percent_of_heat_by_branch": {"1": 18, "2": 16, "3": 22, "4": 7, "5": 10, "6": 5, "7 to 24": 22}, "modes_that_carry_the_most_heat": [{"branch": 3, "at": "q = (1/17, 0, 0)", "equivalent_wavevectors": 6, "frequency_cm-1": 21, "speed_km_per_s": 3.8, "lifetime_ps": 99, "percent_of_heat": 6.6}, {"branch": 1, "at": "q = (1/17, 0, 0)", "equivalent_wavevectors": 6, "frequency_cm-1": 9, "speed_km_per_s": 1.7, "lifetime_ps": 440, "percent_of_heat": 5.9}, {"branch": 2, "at": "q = (1/17, 0, 1/5)", "equivalent_wavevectors": 12, "frequency_cm-1": 14, "speed_km_per_s": 2.0, "lifetime_ps": 88, "percent_of_heat": 2.9}, {"branch": 3, "at": "q = (1/17, 0, 1/5)", "equivalent_wavevectors": 12, "frequency_cm-1": 27, "speed_km_per_s": 3.6, "lifetime_ps": 22, "percent_of_heat": 2.4}, {"branch": 3, "at": "q = (0, 0, 1/5)", "equivalent_wavevectors": 2, "frequency_cm-1": 18, "speed_km_per_s": 3.4, "lifetime_ps": 71, "percent_of_heat": 1.4}, {"branch": 3, "at": "q = (1/17, 1/17, 0)", "equivalent_wavevectors": 6, "frequency_cm-1": 35, "speed_km_per_s": 3.4, "lifetime_ps": 27, "percent_of_heat": 1.1}, {"branch": 5, "at": "q = (2/17, 0, 1/5)", "equivalent_wavevectors": 12, "frequency_cm-1": 44, "speed_km_per_s": 3.2, "lifetime_ps": 15, "percent_of_heat": 1.0}, {"branch": 1, "at": "q = (1/17, 1/17, 0)", "equivalent_wavevectors": 6, "frequency_cm-1": 16, "speed_km_per_s": 1.9, "lifetime_ps": 80, "percent_of_heat": 1.0}], "heat_capacity_weighted_anharmonic_linewidth_percent_of_frequency": 1.9, "cubic_forces_at_classical_thermal_displacements_percent_of_harmonic": 24, "four_phonon_percent_of_heat_carrying_phonons_scattering": 9, "tunnelling_percent_of_conductivity": 2}, "structure": {"cell": {"a": 4.306, "c": 12.624}, "sites": [["Ba", "2b", "1/3", "2/3", 0], ["Zn", "2b", "1/3", "2/3", 0.3008], ["O", "2b", "1/3", "2/3", 0.4503], ["Te", "2a", 0, 0, 0.2207]], "relaxed_in": "r²SCAN+rVV10", "starting_structure": "a calculated one from the Open Quantum Materials Database"}, "ground_state": {"method": "r²SCAN+rVV10", "program": "dft", "energy_above_hull_meV_per_atom": 48, "magnetic_order": "none"}, "notes_on_the_results": {"notes": ["The conductivity would be 12% higher without four-phonon scattering, and 4% lower in the relaxation-time approximation.", "Our own correction for the longest sound waves, which phono3py's mesh samples poorly, gives 9% of the conductivity.", "The grains' walls are taken to scatter every phonon. The conductivity in grains includes 0.08 W/(m K) of tunnelling, which was calculated again with the walls' scattering added to the modes' widths. The values by axis within one grain include tunnelling.", "By the fitted force constants, the lowest optical mode at Γ is 38 cm⁻¹, moving the atoms mostly perpendicular to c, with 38% of its kinetic energy on Ba, 35% on Te and 23% on Zn; and the lowest mode of the waves that double the cell, at A, is 24 cm⁻¹, moving the atoms mostly perpendicular to c, with 40% of its kinetic energy on Ba, 36% on Te and 20% on Zn. Under 40 cm⁻¹ the fit can be off by tens of cm⁻¹, and can hide a weak instability. A mode can be low because its atoms are heavy, so these shares needn't show which atom is held most loosely.", "A separate calculation of its harmonic spectrum, by frozen waves, found no imaginary mode at its own wavevectors.", "The remaining notes are on the crystal's structure and ground state.", "The crystal's relaxation began in space group Cmc2_1 with 8 atoms in the primitive cell, and ended within 0.03 Å of the higher symmetry of space group P6_3mc.", "Another structure of this formula, one from Alexandria in space group P6_3mc too but with its atoms arranged differently, lies 14 meV per atom below the crystal."]}, "run_times": {"this_property": ["Drawing of randomly displaced supercells: 1 s on 4 vCPUs (Intel Xeon).", "r²SCAN+rVV10 single point, 108 runs: from 10 s (24 atoms, 6 k-points) to 44 s (40 atoms, 4 k-points) on 4 vCPUs (Intel Xeon), summing to 40 min.", "r²SCAN+rVV10 single point, 4 runs: from 8 s (24 atoms, 16 k-points) to 13 s (40 atoms, 8 k-points) on 16 vCPUs (Intel Xeon), summing to 43 s.", "r²SCAN DFPT permittivity and Born charges with their ground state (8 atoms, 96 k-points, 400-point k-mesh for the density and further k-points of its own for the field's response): 63 s on 16 vCPUs (Intel Xeon).", "phono3py and FourPhonon, phonon Boltzmann transport with three-phonon scattering and randomly sampled four-phonon processes, after a fit of force constants to given forces (8 atoms, 1,445 three-phonon q-points): 2.6 min on 16 vCPUs (AMD EPYC).", "Together these used 3.9 vCPU-hours."]}}